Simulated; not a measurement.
{"formula": "SrTe2O5", "space_group": "P2_1/c", "property": "electric field gradients and quadrupole couplings", "method": {"name": "r²SCAN", "program": "dft", "known_error": "In our tests on 74 crystals, 83 quadrupole couplings of various elements lay typically 10% from the measured ones, and within 25% four times in five, though small ones can be far off."}, "notes": ["The gradients are for atoms at rest. Vzz is the tensor's principal value of largest size. A coupling is the size of eQVzz/h, for the isotope's tabulated quadrupole moment Q (Stone, IAEA, INDC(NDS)-0833, 2021). A site's number counts its element's sites in the structure's order.", "Spin–orbit coupling is left out, which can move the gradients at and beside Te. In our tests it moved some heavy elements' by next to nothing, and Bi's in Bi₂Se₃ by over half.", "The remaining notes are on the crystal's structure and ground state.", "The gap in r²SCAN is typically 20 to 30% too narrow, by our tests."], "caution": "Some of these results are doubtful; see the notes after them.", "values": {"sites": {"Sr": {"Vzz_1e21_V_per_m2": 3.91, "asymmetry": 0.87, "isotope": "87Sr", "quadrupole_coupling_size_MHz": 28.9, "highest_NQR_line_MHz": 4.5}, "Te1": {"Vzz_1e21_V_per_m2": -50.8, "asymmetry": 0.64}, "Te2": {"Vzz_1e21_V_per_m2": -51.7, "asymmetry": 0.52}, "O1": {"Vzz_1e21_V_per_m2": 11.2, "asymmetry": 0.2, "Vzz_axis": "towards a neighbouring Te", "isotope": "17O", "quadrupole_coupling_size_MHz": 6.95, "highest_NQR_line_MHz": 2.07}, "O2": {"Vzz_1e21_V_per_m2": 11.3, "asymmetry": 0.19, "Vzz_axis": "towards a neighbouring Te", "isotope": "17O", "quadrupole_coupling_size_MHz": 6.97, "highest_NQR_line_MHz": 2.08}, "O3": {"Vzz_1e21_V_per_m2": 11.6, "asymmetry": 0.19, "Vzz_axis": "towards a neighbouring Te", "isotope": "17O", "quadrupole_coupling_size_MHz": 7.2, "highest_NQR_line_MHz": 2.14}, "O4": {"Vzz_1e21_V_per_m2": 10.2, "asymmetry": 0.57, "Vzz_axis": "at 17° to its shortest bond (to Te)", "isotope": "17O", "quadrupole_coupling_size_MHz": 6.34, "highest_NQR_line_MHz": 1.8}, "O5": {"Vzz_1e21_V_per_m2": 10.4, "asymmetry": 0.53, "Vzz_axis": "at 18° to its shortest bond (to Te)", "isotope": "17O", "quadrupole_coupling_size_MHz": 6.41, "highest_NQR_line_MHz": 1.83}}}, "structure": {"cell": {"a": 9.54, "b": 6.009, "c": 11.636, "beta": 115.49}, "sites": [["Sr", "4e", 0.015, 0.2118, 0.1394], ["Te", "4e", 0.267, 0.6808, 0.215], ["Te", "4e", 0.3504, 0.1328, 0.4892], ["O", "4e", 0.1133, 0.6477, 0.5943], ["O", "4e", 0.1607, 0.5187, 0.2883], ["O", "4e", 0.2051, 0.5145, 0.848], ["O", "4e", 0.2281, 0.0655, 0.5939], ["O", "4e", 0.4791, 0.6097, 0.0838]], "relaxed_in": "r²SCAN", "starting_structure": "a guess, made by putting other elements into another crystal's structure, and relaxing or resizing it with learned potentials"}, "ground_state": {"method": "r²SCAN", "program": "dft", "energy_above_hull_meV_per_atom": 0, "magnetic_order": "none"}, "notes_on_the_results": {"notes": ["By Löwdin's projections, O1's p orbital along the axis of Vzz holds 1.46 electrons, and the two across it 1.78 each on average; O2's p orbital along the axis of Vzz holds 1.47 electrons, and the two across it 1.78 each on average; O3's p orbital along the axis of Vzz holds 1.45 electrons, and the two across it 1.79 each on average. These counts move charge from anions to cations, so they compare only between sites with like neighbours, and to about 0.03 electron. In our tests such counts followed large changes of a gradient, but not always those of about 10%.", "Where the asymmetry is near 1, Vzz's sign and axis say little."]}, "run_times": {"this_property": ["r²SCAN single point with electric field gradients (32 atoms, 72 k-points): 16 s on 16 vCPUs (AMD EPYC).", "r²SCAN single point (32 atoms, 72 k-points): 32 s on 16 vCPUs (AMD EPYC).", "Together these used 13 vCPU-minutes."]}}